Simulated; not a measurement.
{"formula": "La5Pd2In", "space_group": "I4/mcm", "property": "magnetic moments under pressure", "method": {"name": "r²SCAN, from cells of slightly less and more volume with the shape and atoms relaxed, at 0 K", "program": "dft", "known_error": "In our tests of r²SCAN on three strongly magnetic metals, the net moment's fall with pressure was within 12% of the measured one in two of them, but three times too small in YFe₂, and in 29 crystals whose d ln m/d ln V was 1 or more, another meta-GGA found no magnetic order in half, and typically differed by a factor of two in the rest."}, "caution": "Some of these results are doubtful; see the notes after them.", "structure": {"cell": {"a": 8.266, "c": 14.04}, "sites": [["La", "4c", 0, 0, 0], ["La", "16l", 0.1587, 0.6587, 0.1409], ["Pd", "8h", 0.3681, 0.8681, 0], ["In", "4a", 0, 0, 0.25]], "relaxed_in": "r²SCAN", "starting_structure": "a calculated one from the Alexandria database"}, "values": {"log_moment_slope_with_log_volume": 6.14, "hydrostatic_bulk_modulus_GPa": 45.3}, "ground_state": {"method": "r²SCAN", "program": "dft", "energy_above_hull_meV_per_atom": 17, "magnetic_order": "ferromagnetic", "kind_of_order_is_decided_in_this_method": false}, "notes_on_the_results": {"notes": ["With 2% less and more volume (steps of 0.02 in ln V), and the shape and atoms relaxed, in the same magnetic order, the pressure changes by +0.94 and −0.87 GPa, which is a bulk modulus of 45.3 GPa. Each 1% of volume changes a by 0.27% and c by 0.46%.", "The integral of the spin density's size, which is 0.14 μB per atom, changes by −14.65% when squeezed and by +9.89% when stretched, so d ln m/d ln V is 6.14. The net moment changes by −0.122 and +0.108 μB per formula unit.", "Its elastic constants didn't settle whether the structure is mechanically stable, and these results are for it with its symmetry kept.", "The remaining notes are on the crystal's structure and ground state.", "The magnetic order is undecided, since the lowest states are too close to rank with confidence. DFT often gives a metal weak moments that the real one lacks, so this one's may not be real."]}, "run_times": {"this_property": ["r²SCAN relaxation in a fixed cell, 5 runs (16 atoms, 200 k-points, spin-polarised): from 43 s to 2.5 min (both of those: 2 steps) on 16 vCPUs, summing to 6.4 min."]}}